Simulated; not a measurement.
{"formula": "Ca3Co4Ge4", "space_group": "I-43m", "property": "orbital make-up of the electronic states", "method": {"name": "r²SCAN, with Löwdin's projections of the states", "program": "our DFT code", "known_error": "In our tests on 61 crystals, our DFT code and VASP agreed within 0.05 eV on a centre and 1 point on a share nine times in ten, but another choice of orbitals often changes a share by 10 to 60% of itself, and typically moves a centre by 0.1 eV, or by 0.3 for an early metal's d and 0.7 for a metal's p."}, "notes": ["Our DFT code projects the states on free atoms' orbitals, made orthogonal by Löwdin's method, and our own script averages over energy, so counts and shares are approximate.", "A shell's centre is the mean energy of the middle 80% of its filled states, over all its element's atoms, and its marks are the means around their 10% and 90% points. Its count includes its share of the bonds, so a formally empty shell has one too.", "Energies are from the Fermi level, and states are counted down to −12 eV, or −17 for Ge 4s and Ge 4p. A shell may have gaps between its marks, so its centre is a mean and needn't be a level. Weight in a distant band can pull a mark far out, and the centre too.", "Densities of states are of both spins, and are converged to about 5%, except beside narrow peaks and in dips. Those at the Fermi level are averaged over about 0.1 eV, so beside a steep edge they take in its tail.", "The rest of the states lies in shells that aren't named, such as most elements' outer s, or in no orbital, as between the atoms. Most metals' empty p shells aren't projected on, so their neighbours' counts and shares take in part of that weight.", "The empty d shell of Ca is projected on for the shares, and not for the counts.", "The d shell of Ca is wide enough to take in part of the neighbours' states, so its weight at the Fermi level can be too high.", "The remaining notes are on the crystal's structure and ground state.", "r²SCAN puts the magnetic metals Cr, Fe and Co too low in energy beside many of their compounds, so one that has been made can seem unstable, most of all where that element is among its competing phases.", "r²SCAN can give a metal moments that are too large, or that the real one lacks, and can choose the wrong order."], "structure": {"cell": {"a": 7.273}, "sites": [["Ca", "6b", 0, 0.5, 0.5], ["Co", "8c", 0.1288, 0.1288, 0.1288], ["Ge", "8c", 0.3105, 0.3105, 0.3105]], "relaxed_in": "r²SCAN", "starting_structure": "a calculated one, made by putting other elements into a structure from the Materials Project or the Crystallography Open Database and relaxing it with the learned potential PET-OMat"}, "values": {"filled_shells": {"Co 3d": {"electrons_per_atom": 8.0, "centre_eV": -1.85, "lower_mark_eV": -3.5, "upper_mark_eV": -0.6}, "Ge 4s": {"electrons_per_atom": 1.6, "centre_eV": -8.91, "lower_mark_eV": -10.1, "upper_mark_eV": -5.5}, "Ge 4p": {"electrons_per_atom": 3.5, "centre_eV": -2.91, "lower_mark_eV": -4.7, "upper_mark_eV": -0.9}}, "states_at_the_fermi_level_per_eV_per_atom": 0.52, "mean_states_per_eV_per_atom_in_ranges_from_the_fermi_level": {"−1.5 to 0 eV": 1.01, "−0.3 to 0 eV": 0.58, "0 to 0.3 eV": 0.4, "0 to 1.5 eV": 0.45}, "shares_at_the_fermi_level_percent": {"Co 3d": 49, "Ge 4p": 25, "Ca 3d": 16, "Ge 4s": 2, "the rest": 9}, "states_at_the_fermi_level_per_eV_per_atom_of_its_element": {"Ca 3d": 0.3, "Co 3d": 0.71, "Ge 4s": 0.023, "Ge 4p": 0.36}}, "ground_state": {"method": "r²SCAN", "program": "our DFT code", "energy_above_hull_meV_per_atom": 19, "magnetic_order": "antiferromagnetic"}, "notes_on_the_results": {"notes": ["Within 1.5 eV of the Fermi level the density of states, per eV and atom and averaged over about 0.1 eV, is highest (1.39) at −0.65 eV. It stays above half of that from −2.38 to −0.23 eV, which reaches beyond those 1.5 eV. Within 1.5 eV of the Fermi level it is lowest (0.29) at +0.25 eV."]}, "run_times": {"this_property": ["Our DFT code, r²SCAN single point with density of states, 2 runs (22 atoms, 5×5×5 k-mesh, 9×9×9 k-mesh for the density of states, spin-polarised): 66 to 69 s each on 16 vCPUs (AMD EPYC).", "Of these, the runs added for the analysis of the shells (methods run: r²SCAN) used 18 vCPU-minutes.", "Of these, the runs added for the analysis of the Fermi level (methods run: r²SCAN) used 18 vCPU-minutes.", "A calculation may also rest on runs that weren't added for it."]}}